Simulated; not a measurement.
{"property": "adsorption energy", "adsorbate": "CF4", "adsorbate_name": "carbon tetrafluoride", "adsorbate_formula": "CF4", "surface": "bare cubic TaN(100), distorted", "series": ["Adsorption of the fluoromethanes on bare cubic TaN(100), distorted, changing the number of F", "Adsorption of the fluorocarbons on bare cubic TaN(100), distorted, changing the carbon frame", "Adsorption of CFx on bare cubic TaN(100), distorted, changing the number of F", "Adsorption of compounds of C on bare cubic TaN(100), distorted, changing the ligands", "Adsorption of the compounds MF4 on bare cubic TaN(100), distorted, changing the central atom M"], "definition": "The energy of the slab with one adsorbate, less those of the relaxed clean slab and the free adsorbate, so that a negative one means binding. It has no zero-point, thermal or spin–orbit term.", "method": "Plane-wave PAW DFT, with a dipole correction and Gaussian smearing of 0.2 eV, extrapolated to none. r²SCAN+rVV10 relaxed the slabs at a cutoff of 570 eV with a Γ-centred 3×3 mesh. rev-vdW-DF2 and vdW-DF2 each relaxed the lowest structure and its references again, with no search of its own (so a looser form may be lower in it) and with the slab scaled to its own lattice, at 510 eV (570 for vdW-DF2). The free adsorbate is in a box, at Γ with 0.01 eV of smearing. The DFT code's cutoffs are the middle of a smooth edge, and its single points have its search for lower electronic states. The slab's runs have no spin.", "slab": "The slab was cut from the bulk crystal, with 3 atomic layers. The lowest is held at the bulk's places. The best arrangements from annealing with the learned potential PET-MAD-S were at most 0.01 eV lower in DFT. Its cell has 48 Ta and 48 N, and one adsorbate on one side, which is 0.65 per nm².", "search": "The learned potential PET-MAD with D3 and another learned potential proposed poses from 208 starts and 48 further moves. DFT took a few steps in 10 trials, and went on to relax 5. The search was for the whole molecule, and didn't look for its reactions, whose products may lie much lower. Starts were put in contact, so a barrier may lie between the gas and a structure here.", "known_errors": "Against 5 measured energies of small molecules on RuO₂, IrO₂ and TiN, r²SCAN+rVV10 failed our check. It missed them by 0.47 eV on average (41% of their mean), mostly binding too strongly. The other methods' errors in the energies were 31% in rev-vdW-DF2, 17% in vdW-DF2 and 36% in RPBE. None of those adsorbates had F. Against the RPA on its own structures, on Cu, Ru, Mo and TiN, r²SCAN+rVV10 bound molecules more strongly by 0.42 eV on average (44%, in 38 cases), and atoms and radicals by 0.45 eV (12%, in 17). rev-vdW-DF2 did so by 21% and 13%. In 70 random cases, two searches that were at least as thorough as this one differed by over 0.05 eV in five (by up to 1.2 eV, or about 50%), and in a sixth only one of them found a minimum with the molecule whole. So a lower structure is missed in a few per cent or more. In 25 cases, 1.3 to 2 times the area moved the energy by 0.02 eV on average (1%), and 0.19 at most. On ten metallic faces two more held layers moved CO's and O's energies by 0.06 eV on average (2%), and by 0.13 at most. ", "notes": ["Real cubic TaN has vacancies. This perfect, thin slab distorts, which lifts one top N in four and lowers the energy by about 0.17 eV for each top Ta. That pattern is this cell's, not a measured one, and an adsorbate can change it.", "The energies here count from a higher, metastable form."], "doubts": ["Some of these results are doubtful; see the notes after them."], "adsorption_energy_eV": {"r²SCAN+rVV10": -0.33, "rev-vdW-DF2": -0.18, "vdW-DF2": -0.2}, "agreement": "The 3 functionals agree on the sign. They span 0.15 eV, or 45% of r²SCAN+rVV10's value.", "lower_product_from_another_start": {"about": "So in r²SCAN+rVV10 the whole adsorbate is at best metastable. The barrier to this wasn't calculated and may be high, and other products may lie lower.", "binding": "It is split into CF2 (bonded to the surface's Ta) and 2 × F (bonded to the surface's Ta). Within the adsorbate 2 C–F bonds opened.", "energy_from_the_same_zero_eV": {"r²SCAN+rVV10": -4.44, "rev-vdW-DF2": -4.13, "vdW-DF2": null}, "why_null": {"vdW-DF2": "In that functional the slab distorted far from the adsorbate, so its energy isn't that of binding alone."}}, "in_r²SCAN+rVV10": {"geometry": {"about": "A bond here is a distance within 0.4 Å of the sum of two covalent radii, or 0.3 Å with H, and a partial one within about 0.7 Å.", "binding": "Its F is near enough to the surface's Ta for a long or partial bond.", "bonds_to_the_surface": {"adsorbate F (which had bonds to 1 C) to surface Ta (which had 5 N among its neighbours)": {"ang": [2.71], "bond_index_ICOBI": [0.07]}}, "height_of_its_lowest_F_over_the_outermost_N_ang": 2.36, "its_most_changed_bonds_free_and_adsorbed_ang": {"C–F": [[1.324, 1.344], [1.324, 1.316], [1.324, 1.317], [1.324, 1.325]]}, "largest_move_in_the_slab_but_for_H_ang": {"N": 0.39}, "shortest_distance_to_its_periodic_images_ang": 10.27}, "parts_of_the_energy_eV": {"straining_the_slab": 0.0, "straining_the_adsorbate": 0.01, "joining_the_two_in_those_shapes": -0.34}, "rVV10's_term_within_the_whole_eV": -0.23, "bader_charges_e": {"net_on_the_adsorbate's_atoms": -0.05, "at_its_closest_bonds_before_and_after": {"adsorbate F (which had bonds to 1 C)": [-0.66, -0.69], "surface Ta (which had 5 N among its neighbours)": [1.82, 1.84]}}, "dipole_of_the_free_adsorbate_debye": 0.0, "work_function_clean_and_covered_eV": [3.35, 3.15], "d_band_centre_of_the_clean_site_from_the_fermi_level_eV": {"Ta": 0.56}, "vibrations": {"about": "Harmonic and unscaled. The slab is fixed. Modes against the surface are rough, and those under 100 cm⁻¹ aren't listed.", "free_per_cm": [1242, 1238, 1238, 901, 623, 623, 623, 429, 429], "adsorbed_per_cm": [1257, 1229, 1160, 890, 620, 616, 615, 431, 427], "change_of_zero_point_energy_on_adsorption_eV": 0.01}, "structure": {"about": "In Å, from the slab's nearest atom, with z along the outward normal.", "cell_ang": [[12.409, 0.0, 0.0], [0.0, 12.409, 0.0], [0.0, 0.0, 22.0]], "adsorbate": ["C -0.82 -1.23 3.41", "F -2.13 -1.15 3.27", "F -0.39 -2.41 3.00", "F -0.23 -0.26 2.68", "F -0.49 -1.05 4.68"], "nearest_atoms_of_the_slab": ["Ta 0.00 0.00 0.00", "N 1.42 1.49 0.70", "Ta 0.01 -3.26 0.00", "N -1.63 -1.62 0.14", "N 1.48 -1.62 0.32", "N -1.70 1.48 0.15", "Ta -3.34 -0.14 0.00", "N -4.74 -1.62 0.70", "N 1.42 -4.72 0.72", "N -1.70 -4.72 0.15"]}}, "as_the_other_functionals_relaxed_it": {"rev-vdW-DF2": {"lattice_longer_by_percent": 0.4, "binding": "No atom of it is within bonding distance of the surface, and it has no ordinary hydrogen bond.", "distance_from_its_F_to_Ta_ang": 3.11}, "vdW-DF2": {"lattice_longer_by_percent": 2.9, "binding": "No atom of it is within bonding distance of the surface, and it has no ordinary hydrogen bond.", "distance_from_its_F_to_Ta_ang": 3.32, "clean_slab's_largest_move_from_r²SCAN+rVV10's_scaled_one_ang": 0.5, "note": "Relaxed again without the adsorbate, its slab ended 0.05 eV below its first form in this functional, and its energies count from that lower one."}}, "orbital_levels_from_the_vacuum_eV": {"about": "An empty level within 1.2 eV of the vacuum is left out.", "r²SCAN+rVV10": {"free_adsorbate": {"highest_filled": -10.92}}}, "notes_on_the_results": {"doubts": ["In r²SCAN+rVV10, the DFT code gave the warning density_in_vacuum for the slab with the adsorbate.", "In rev-vdW-DF2, the DFT code gave the warning density_in_vacuum for the slab with the adsorbate."]}, "runs_below": "They are those on the slab with its adsorbate, and any that ran out of memory. The references' had like inputs, and are left out with their warnings. The first steps were stopped after six on purpose, which the DFT code can call a failure.", "run_times": ["run in the DFT code that needed more memory, 19 runs: 147 to 471 s each on 8 vCPUs (AMD EPYC).", "relaxations with a learned potential, and not DFT (101 atoms): 24 s on one shared H100.", "search for poses with the learned potential PET-MAD-S 1.6.0 and D3 (101 atoms): 1,172 s on 16 vCPUs (AMD EPYC).", "r²SCAN+rVV10 first steps from several poses in the DFT code, 3 runs (101 atoms): 847 to 1,940 s each on 16 vCPUs (AMD EPYC, Intel Xeon).", "r²SCAN+rVV10 relaxation, 5 runs (101 atoms): 542 to 1,288 s each on 16 vCPUs (AMD EPYC).", "r²SCAN+rVV10 forces at displaced structures, for vibrations, in the DFT code (101 atoms): 5,714 s on 16 vCPUs (AMD EPYC).", "r²SCAN+rVV10 single point, 4 runs (101 atoms): 446 to 967 s each on 16 vCPUs (AMD EPYC).", "rev-vdW-DF2 relaxation, 2 runs (101 atoms): 559 to 932 s each on 16 vCPUs (AMD EPYC).", "rev-vdW-DF2 single point, 2 runs (101 atoms): 174 to 196 s each on 16 vCPUs (AMD EPYC).", "vdW-DF2 relaxation, 2 runs (101 atoms): 946 to 1,639 s each on 16 vCPUs (AMD EPYC).", "vdW-DF2 single point, 2 runs (101 atoms): 181 to 568 s each on 16 vCPUs (AMD EPYC, Intel Xeon)."]}